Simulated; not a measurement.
{"formula": "Sr2PdPt4Sn3", "space_group": "P-4m2", "property": "optical response and colour of a metal", "method": {"name": "r²SCAN", "program": "dft", "known_error": "In our tests on 21 metals, its reflectance near 633 nm missed the measured one by 4 percentage points in the median, but by 19 to 28 in copper, TiN and AuAl₂, and in an earlier test by 38 in VN."}, "notes": ["The spectrum is that of independent particles, without local fields or spin–orbit coupling. The free electrons' damping isn't calculated, but taken as 0.1 eV. The transitions between bands are smeared by 0.1 eV, and their lifetimes, which would smooth peaks and dips, are left out.", "A reflectance is a flat surface's at normal incidence, and the colour is that of its mirror reflection in daylight. They and ε are means over polarisations. The film is free-standing and has that mean ε, and the sunlight is AM1.5G. The sphere is far smaller than the wavelength, and a value for a range is a mean over photon energy.", "The lowest plasmon is taken as the first energy at which ε₁ rises through zero with an ε₂ under 2, or under 5 if that zero is sharp. The strongest peak of energy loss can lie far higher. Over 8 eV ε₁ often grazes zero, so the plasmon can be many eV wide, and another zero could have counted. Its energy hasn't been tested against measurement."], "values": {"unscreened_plasma_energy_of_free_electrons_eV": 4.36, "least_unscreened_plasma_energy_over_polarisations_eV": 3.41, "polarisation_of_plasmon_and_onset": "across c", "lowest_plasmon_eV": 12.33, "interband_onset_eV": null, "reflectance_percent": {"450 nm": 47, "550 nm": 52, "633 nm": 59, "650 nm": 57}, "permittivity_at_633_nm": {"ε1": -6.4, "ε2": 14}, "interband_ε2": {"0.5 eV": 76, "0.75 eV": 35, "1 eV": 25, "1.25 eV": 21, "1.5 eV": 17, "2 eV": 13, "3 eV": 7.8, "5 eV": 5.9}, "plasmonic_quality_−ε1/ε2_at_633_nm": 0.46, "colour_CIELAB": {"L*": 78, "a*": 4, "b*": 7, "C*": 8}, "sunlight_absorbed_by_an_opaque_piece_percent": 38, "daylight_through_a_10_nm_film_percent": 38, "width_of_hyperbolic_range_eV": 0.0, "absorption_of_a_small_sphere_in_water_um2_per_um3": {"400 to 700 nm": 26, "700 to 1350 nm": 6.6}, "mean_interband_ε2_from_800_to_2500_nm": 30}, "structure": {"cell": {"a": 4.405, "c": 11.43}, "sites": [["Sr", "2g", 0, 0.5, 0.239], ["Pd", "1a", 0, 0, 0], ["Pt", "1c", 0.5, 0.5, 0.5], ["Pt", "1d", 0, 0, 0.5], ["Pt", "2g", 0, 0.5, 0.8587], ["Sn", "1b", 0.5, 0.5, 0], ["Sn", "2g", 0, 0.5, 0.6304]], "relaxed_in": "r²SCAN", "starting_structure": "a calculated one from the Alexandria database"}, "ground_state": {"method": "r²SCAN", "program": "dft", "energy_above_hull_meV_per_atom": 65, "magnetic_order": "none"}, "notes_on_the_results": {"notes": ["The free electrons' plasma energy is 4.36 eV (4.8 across c and 3.4 along c). The plasmon is given for light polarised across c, where the crystal conducts best. That polarisation's ε₁ first rises through zero at 2.51 eV, but with an ε₂ of 8.7 that is too damped to count as a plasmon. The lowest zero that is sharp, or has little loss, is the plasmon at 12.33 eV.", "For light polarised across c, the ε₂ of the transitions between bands is already over 1 at 0.3 eV, the lowest energy that is looked at, so no onset is given. A clear window, in which it stays under 1 just above the plasmon, is looked for only where the plasmon lies under 5 eV.", "At 633 nm, depending on the polarisation, it reflects 58% across c and 61% along c, a contrast of 3 points.", "The absorption of a small sphere of it in water has no strong, clear peak between 0.5 and 5 eV, but rises to 60 μm² per μm³ by 5 eV. The sphere's plasmon needs ε₁ near −3.5 and a small ε₂.", "From 6.16 eV to 7.21 eV, ε₁ is negative for one polarisation and positive for another, and that is the widest of several such stretches. But to count as hyperbolic it has to be larger in size than ε₂ in both, and no such range is 0.05 eV wide. Within that stretch it comes nearest at 6.72 eV, where ε is 0.63 + 4.0i across c and −0.87 + 3.8i along c."]}, "run_times": {"this_property": ["r²SCAN single point with independent-particle optics (10 atoms, 256 k-points, 128-point k-mesh for the optics, 179 bands, k·p interpolation between the k-points): 2.4 min on 4 vCPUs (AMD EPYC)."]}}